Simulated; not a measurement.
{"formula": "La3BiO6", "space_group": "R-3", "property": "relaxed structure and formation energy", "method": {"name": "r²SCAN", "program": "dft", "known_error": "On oxides and halides in our tests, it missed measured formation enthalpies by 0.07 eV per atom and volumes by 1% on average. Its competing phases and elements may have used any of our builds. Put on one zero, their energies agreed within 0.13 meV per atom in nine of ten, but about one magnetic run in fifty ended in another state."}, "notes": ["A learned potential took the relaxation's first steps, and DFT finished it. No distortion of lower symmetry was looked for, except any that an order of spins or orbitals brings, so the crystal may be unstable against one.", "The values with spin–orbit coupling rest on a further run, with no atom moved. All the others leave it out. In our tests on four compounds of Pb, formation energies lay 0.12 eV per atom below measured enthalpies on average without the coupling, and 0.03 below with it.", "The hull is built from a list of measured and predicted phases of these elements, in the same method. Most of those were relaxed by a learned potential and then loosely by DFT, which in a few left the potential's cell as it was.", "Without spin–orbit coupling, which lowers free atoms of Tl, Pb, Bi and Po, the cohesive energy is too high.", "A label such as Bi1 counts that element's sites, in the structure's order.", "The formation energy is relative to double hcp La, rhombohedral Bi and O₂ molecules.", "Our list of phases has no other structure of this formula, so none was compared.", "With spin–orbit coupling a gap in r²SCAN is usually too narrow, so it needn't be nearer the real one than the gap without."], "structure": {"cell": {"a": 10.253, "c": 11.95}, "sites": [["La", "18f", 0.0389, 0.2656, 0.2087], ["Bi", "3a", 0, 0, 0], ["Bi", "3b", 0, 0, 0.5], ["O", "18f", 0.028, 0.1879, 0.8713], ["O", "18f", 0.0287, 0.2192, 0.4045]], "relaxed_in": "r²SCAN", "before_relaxation": {"source": "a calculated one from the Alexandria database", "space_group": "R-3", "cell": {"a": 10.283, "c": 12.008}, "sites": [["La", "18f", 0.039, 0.2653, 0.2089], ["Bi", "3a", 0, 0, 0], ["Bi", "3b", 0, 0, 0.5], ["O", "18f", 0.0281, 0.1884, 0.8706], ["O", "18f", 0.0293, 0.2202, 0.404]]}}, "values": {"formation_energy_eV_per_atom": -3.054, "energy_above_hull_meV_per_atom": 56, "cohesive_energy_eV_per_atom": 6.17, "band_gap_eV": 3.12, "gap_is_direct": false, "least_direct_gap_eV": 3.21, "density_g_per_cm3": 6.61, "volume_Å3_per_atom": 18.13, "magnetic_order": "none", "formation_energy_with_spin_orbit_eV_per_atom": -3.006, "band_gap_with_spin_orbit_eV": 2.8, "least_direct_gap_with_spin_orbit_eV": 2.87, "dimensions_of_bonding": 3, "is_polar": false, "nearest_neighbours_Å": {"Bi–O": 2.37, "La–O": 2.38}, "neighbours": {"La": "6 O at 2.38 to 2.51 Å", "Bi1": "6 O at 2.37 Å [BiO₆ octahedron, angles 82 to 98°]", "Bi2": "6 O at 2.40 Å [BiO₆ octahedron, angles 81 to 99°]", "O1": "1 Bi at 2.37 Å and 3 La (1 at 2.41, 1 at 2.46 and 1 at 2.47 Å)", "O2": "3 La (1 at 2.38, 1 at 2.50 and 1 at 2.51 Å) and 1 Bi at 2.40 Å"}, "shortest_distances_of_other_pairs_Å": {"La–Bi": 3.57, "La–La": 3.74}, "lowest_mixture_of_other_formulas": [{"formula": "La2O3", "space_group": "P-3m1", "share_of_atoms": 0.6, "formation_energy_eV_per_atom": -3.683, "structure_is_from": "the Materials Project"}, {"formula": "La3Bi5O12", "space_group": "I-43m", "share_of_atoms": 0.4, "formation_energy_eV_per_atom": -2.251, "structure_is_by_analogy": true}], "energy_above_that_mixture_meV_per_atom": 56}, "notes_on_the_results": {"notes": ["Through its 6 O, La shares edges with 4 La and 2 Bi, and corners with 4 La (La–O–La 124 to 127°) and 2 Bi. Through its 6 O, each Bi shares edges with 6 La, and corners with 6 La.", "The relaxed crystal is itself among the listed phases, one from Alexandria.", "No moments survive from a start with parallel spins.", "The band gap is indirect, from a point near k = (0, 0, 1) to a point near k = (0, 0, 0.47). At their nearest, the two edges' k-points lie 0.28 Å⁻¹ apart. The least direct gap lies at a point near k = (0, 0, 0.7). Here k is in the reciprocal axes of the conventional cell.", "Without spin–orbit coupling, a wide gap in r²SCAN of an oxide of Bi is typically within about 10% of the measured edge of absorption."]}, "run_times": {"relaxation_and_ground_state": ["The learned potential PET-MAD, first guess at the structure, which DFT may not use (20 atoms): 12 s on 4 vCPUs (AMD EPYC).", "r²SCAN single point, 3 runs (20 atoms): from 13 s (3×3×3 k-mesh) to 29 s (112 k-points) on 4 vCPUs (Intel Xeon), summing to 60 s.", "r²SCAN relaxation (20 atoms, 32 k-points, 5 steps): 16 s on 4 vCPUs (Intel Xeon 6975P-C).", "r²SCAN single point with band energies, 3 runs (20 atoms, 32 k-points): from 16 s (bands at 7 k-points) to 34 s (bands at 34 k-points) on 4 vCPUs (Intel Xeon), summing to 76 s.", "r²SCAN+SOC single point with band energies (20 atoms, 3×3×3 k-mesh, bands at 11 k-points): 3 s on one H100 GPU.", "r²SCAN+SOC single point with band energies (20 atoms, 3×3×3 k-mesh, with a search for the band edges over many further k-points): 16 s on 16 vCPUs (Intel Xeon).", "Together these used 15 vCPU-minutes and 3 s of an H100."]}}